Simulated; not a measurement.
{"formula": "Tl2Cd2(SO4)3", "space_group": "P2_13", "property": "the elastic constants, and the bulk, shear and Young's moduli", "method": {"name": "small strains, starting from the crystal as relaxed in LDA", "program": "our DFT code", "run_in": "LDA", "as_run": ["Our DFT code strained the relaxed crystal, in LDA."], "in_general": "The cell is strained slightly along each independent direction, its atoms are relaxed, and the elastic constants are read from the stresses, in the ground state's own method and magnetic order. The moduli are Hill's means for a dense polycrystal at 0 K. They say how a perfect crystal gives at first, and nothing of when it yields or breaks. Our DFT code, VASP or ABINIT gives the forces and stresses, and our own scripts fit the constants to them. Outside our DFT code they also relax the atoms, and they correct VASP's stress for its cutoff."}, "notes": ["Our DFT code strained the relaxed crystal, in LDA."], "caution": "Some of these results are doubtful; see the notes after them.", "structure": {"cell": {"a": 10.207}, "sites": [["Tl", "4a", 0.052, 0.052, 0.052], ["Tl", "4a", 0.8158, 0.8158, 0.8158], ["Cd", "4a", 0.3286, 0.3286, 0.3286], ["Cd", "4a", 0.5844, 0.5844, 0.5844], ["S", "12b", 0.0124, 0.2275, 0.3752], ["O", "12b", 0.0006, 0.5931, 0.1796], ["O", "12b", 0.0127, 0.0774, 0.7445], ["O", "12b", 0.0237, 0.8235, 0.2259], ["O", "12b", 0.0792, 0.8518, 0.7497]], "relaxed_in": "LDA", "starting_structure": "a measured one from the Crystallography Open Database"}, "values": {"bulk_modulus_in_GPa": null, "shear_modulus_in_GPa": null, "Young's_modulus_in_GPa": null}, "notes_on_the_results": {"notes": ["Stiffness: a strain of about 1% moves atoms by up to 0.69 Å, and that cell ends about 4 meV per atom below the relaxed crystal. So the crystal is unstable, or only a small barrier keeps it from a lower structure, and there are no reliable elastic constants. Atoms of the site O3 move furthest, one of them roughly along [1−10], under the strain ε₂ = −1%, ε₅ = +1.5%.", "A linear fit to the stresses all the same gives, in GPa, C₁₁ = 108, C₁₂ = 33.8, C₄₄ = 20.9 (atoms relaxed under strains of about 1%). Hill's mean of those gives a bulk modulus of 58.6 GPa and a shear modulus of 26.3 GPa. These numbers may be far off, and don't count as results.", "That fit includes the lower structure's stress, so its numbers aren't this crystal's."]}, "run_times": {"this_calculation": ["Our DFT code, LDA relaxation in a fixed cell for the elastic constants, unconverged (76 atoms, 3×3×3 k-mesh, 30 steps): 20 min on 16 vCPUs (AMD EPYC).", "Our DFT code, LDA single point for the elastic constants (76 atoms, 3×3×3 k-mesh): 35 s on 16 vCPUs (AMD EPYC).", "Our DFT code, LDA relaxation in a fixed cell for the elastic constants (76 atoms, 3×3×3 k-mesh, 25 steps): 17 min on 16 vCPUs (AMD EPYC).", "Together these used 10 vCPU-hours."]}}